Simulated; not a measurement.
{"material": "amorphous SiO₂/largely crystalline HfO₂ with an oxide layer of Nb, at 10.9×10¹⁴ cations/cm²", "family": "thinner and thicker dipole layers between amorphous silica and largely crystalline hafnia", "design": {"dopant": "Nb", "codopant": null, "share": 50, "cations": 12}, "added_cations_1e14_per_cm2": {"Nb": 10.88}, "method": "Learned potentials made this structure. NEP89 quenched the two films, and PET-MAD relaxed them, and then, with every mass set to 25 u, melted the middle of the stack at 5000 K, held it at 3200 K for 4.5 ps, cooled it to 1400 K in 9 ps and then to 100 K, and relaxed it. r²SCAN at 500 eV (PAW, Γ point, dipole correction) then relaxed it for up to 12 steps, towards 0.12 eV/Å. Atoms tagged 0 stayed where the potentials put them, and those tagged 2 moved as one body. The undoped stacks' and crystalline oxides' values were calculated beforehand in the DFT code, with the same PAW files. A threshold shift is the vacuum step of a blank, which is the same stack with a layer of HfO₂, less this stack's. The blank's layer has as many cations as this one. What HSE06 adds to the blank is taken from a blank with eight. No cell was tested for whether bonds still join the silica to the hafnia.", "check_against_measurements": "At this dose the method failed its check. With La, Al and Y, mean shifts from the blank were 0.37 V off, where predicting no shift gives 0.29, though the three came out in the measured order. From the stack with no layer, which wasn't the check's zero, they were 0.20 V off. The measured values were interpolated or scaled from other doses, and the other elements and quantities are unchecked at this one. No measured shift was compared for Nb.", "limits": "There is no silicon channel, gate metal or fixed charge, and the layer was put at the interface by hand. The potentials have no explicit long-range electrostatics. PET-MAD's energies favour large dipoles more than r²SCAN's do, so it probably exaggerates differences between layers. The slab's free faces can set its gap. The melt's height is fixed by an assumed volume for each oxide, which the added thickness mostly repeats.", "note": "This is one small glass. Its step scatters from glass to glass by 0.6 to 1.2 V, depending on the layer, so only the mean of many is a prediction. A state's shares are as the DFT code divides it among the atoms, and another division would give other shares.", "zero_of_the_shifts": "The blank only adds HfO₂ to HfO₂, which should shift nothing, yet its vacuum step lies 0.41 ± 0.05 V from that of the stack with no layer, for an unknown cause. So the zero of these shifts is unsure by about that much, and those from the blank were mostly more negative than the measured ones.", "threshold_shift_of_all_cells_V": {"mean": -0.447, "standard_error": 0.063, "cells": 127, "mean_from_the_stack_with_no_layer": -0.03}, "r2SCAN": {"vacuum_step_hafnia_less_silica_eV": -1.055, "slab_gap_eV": 3.002, "highest_filled_state_shares": {"O": 0.96, "Si": 0.0, "Hf": 0.04, "Nb": 0.0}, "lowest_empty_state_shares": {"O": 0.32, "Si": 0.0, "Hf": 0.04, "Nb": 0.65}, "threshold_shift_V": -0.291, "largest_force_left_eV_per_angstrom": 0.097, "dopants": {"Nb": {"effective_coordination_number": 5.07, "oxygen_bond_angstrom": 1.943, "share_of_its_oxygens_on_Si": 0.21, "share_of_its_oxygens_on_Hf": 0.44}}, "Si_O_Si_bridges": 43, "oxygens_on_one_Si": 10, "O_O_bonds": 0}, "HSE06_on_that_structure": {"vacuum_step_hafnia_less_silica_eV": -1.148, "slab_gap_eV": 4.073}, "structure_from_the_learned_potentials": {"cell_angstrom": [10.5, 10.5, 31.0], "elements": "O Si Si Si O O O Si O O O O O O O Si O O Si Si O O Si O O Si O O Si O Si O Si O Si O O O Si O O O O O Si Si O O O Si O O O O Si O O Si O O O O O Si O Si O Si Si Si O O O O Hf O O O Hf Hf O Hf O Hf Hf O O Hf O O O O Hf O O O O Hf Hf O O O Hf O O Hf O O O O Hf O Hf Hf O O Hf Hf Hf O O O O O O O O O Hf O O Hf Hf Hf Hf O O O O Hf O O O O O O O Nb O O O O O O O O O O O O O Nb O Nb O Nb Nb Nb O O Nb O O O Nb O Nb O Nb O Nb O O Nb O O", "tags": "000101011001010100111011011100010111100000010000100101010111101011000101121212111112222212121112122222221121222112121211212212111121221211222111111111111111111111111111111111111111111111", "positions_angstrom": [[7.743, 0.365, 5.36], [9.655, 6.299, 7.978], [7.18, 1.645, 6.235], [9.939, 5.934, 10.7], [1.966, 5.513, 5.562], [2.83, 3.909, 9.566], [10.245, 7.582, 7.193], [2.276, 9.31, 10.134], [1.973, 0.352, 10.634], [6.762, 8.245, 5.165], [7.498, 1.3, 7.813], [8.197, 2.179, 10.363], [8.402, 5.485, 7.328], [0.985, 1.647, 16.137], [0.429, 5.288, 7.9], [8.456, 10.016, 13.511], [3.124, 0.401, 6.586], [3.268, 7.054, 7.324], [5.961, 8.575, 14.628], [2.312, 4.785, 10.824], [3.421, 2.17, 16.884], [9.973, 4.476, 5.608], [3.21, 4.661, 13.52], [1.004, 4.843, 16.575], [5.882, 6.712, 7.153], [0.286, 8.269, 12.15], [9.032, 4.608, 10.571], [7.285, 10.188, 9.926], [1.796, 0.036, 7.456], [5.55, 1.588, 6.035], [4.544, 6.226, 7.911], [0.982, 8.489, 10.704], [3.195, 3.532, 8.003], [9.37, 6.819, 9.472], [0.692, 1.105, 9.939], [8.927, 0.12, 14.939], [6.214, 6.939, 14.664], [1.057, 1.199, 8.35], [6.973, 10.341, 8.362], [4.412, 6.795, 5.026], [4.245, 4.676, 7.528], [9.366, 8.758, 5.174], [4.045, 2.17, 8.111], [2.271, 4.095, 12.312], [7.913, 9.271, 5.754], [8.308, 4.665, 5.931], [7.144, 5.593, 5.127], [2.264, 9.379, 8.502], [0.323, 2.573, 10.518], [2.872, 6.86, 5.746], [5.365, 10.351, 8.004], [4.9, 6.62, 9.414], [7.734, 9.245, 7.403], [3.654, 8.634, 10.676], [6.051, 6.814, 5.541], [9.856, 0.197, 10.234], [7.751, 3.126, 5.905], [8.354, 0.608, 10.728], [7.04, 9.244, 13.648], [2.764, 9.554, 15.848], [9.678, 9.195, 12.834], [1.903, 3.441, 6.991], [10.049, 6.829, 12.049], [0.908, 4.65, 6.468], [1.585, 8.49, 13.152], [4.338, 7.147, 10.824], [0.64, 10.018, 6.485], [0.274, 8.526, 5.994], [4.538, 0.976, 7.153], [9.35, 3.113, 11.002], [1.712, 7.989, 5.356], [4.436, 8.726, 14.127], [3.062, 6.259, 13.957], [2.125, 5.762, 24.153], [9.706, 2.203, 21.846], [10.098, 2.267, 23.946], [6.255, 9.544, 20.405], [2.126, 9.263, 24.156], [4.604, 2.187, 21.917], [4.37, 5.76, 21.905], [8.711, 0.41, 21.641], [9.794, 5.731, 21.802], [6.203, 5.688, 16.99], [3.592, 9.261, 25.553], [6.256, 0.518, 24.451], [7.371, 2.269, 24.154], [4.843, 5.767, 23.969], [6.256, 7.516, 24.452], [3.239, 9.382, 20.355], [4.886, 0.515, 25.926], [8.706, 7.544, 22.083], [7.702, 4.018, 25.97], [9.854, 9.202, 21.864], [5.955, 4.031, 22.37], [0.723, 4.093, 22.31], [7.368, 9.268, 24.156], [8.967, 0.294, 18.117], [3.591, 2.261, 25.553], [8.848, 2.266, 25.534], [10.141, 7.517, 25.901], [7.7, 0.519, 25.969], [10.097, 5.766, 23.946], [3.59, 5.761, 25.551], [4.843, 9.267, 23.97], [0.753, 7.334, 22.005], [1.941, 0.518, 20.696], [2.443, 7.511, 25.97], [8.664, 3.982, 22.172], [2.444, 4.012, 25.969], [4.887, 7.513, 25.926], [1.012, 0.512, 24.434], [5.976, 7.487, 22.163], [4.75, 9.402, 21.83], [1.012, 4.011, 24.431], [3.556, 5.828, 16.899], [2.443, 0.511, 25.974], [7.159, 4.007, 20.778], [8.848, 5.765, 25.534], [7.339, 7.318, 16.805], [3.436, 3.906, 22.059], [10.142, 4.013, 25.902], [0.73, 9.299, 20.413], [10.139, 0.516, 25.902], [4.887, 4.015, 25.927], [0.683, 0.459, 22.35], [4.844, 2.268, 23.97], [8.758, 9.041, 19.937], [10.022, 5.118, 14.436], [7.65, 0.482, 19.732], [2.661, 5.76, 20.596], [2.126, 2.26, 24.156], [7.255, 7.651, 20.561], [1.011, 7.512, 24.432], [8.847, 9.266, 25.534], [1.931, 3.848, 20.64], [7.37, 5.767, 24.154], [4.739, 4.462, 13.001], [8.133, 5.759, 20.4], [7.702, 7.516, 25.968], [6.256, 4.017, 24.452], [10.097, 9.266, 23.946], [0.675, 2.187, 20.503], [5.913, 0.6, 22.393], [8.952, 2.609, 15.409], [7.828, 5.305, 12.625], [9.723, 2.703, 17.839], [9.295, 2.984, 12.616], [10.174, 6.376, 15.812], [8.306, 2.401, 20.226], [2.939, 3.861, 14.895], [6.291, 8.885, 16.178], [4.486, 3.937, 18.183], [0.329, 9.859, 16.728], [5.726, 2.49, 20.256], [0.075, 4.921, 19.989], [8.74, 7.318, 15.229], [6.377, 1.252, 18.228], [3.413, 0.54, 22.144], [1.844, 3.79, 18.526], [1.08, 7.621, 18.717], [3.507, 7.61, 21.993], [9.709, 1.101, 16.444], [5.507, 5.403, 20.206], [2.672, 8.033, 14.555], [0.9, 5.378, 10.439], [8.601, 3.897, 14.115], [2.304, 0.422, 17.013], [10.345, 9.09, 18.444], [3.172, 6.107, 11.164], [8.11, 0.556, 12.316], [2.314, 7.689, 20.279], [1.388, 0.255, 18.659], [3.797, 7.314, 19.024], [9.187, 5.495, 17.27], [10.446, 4.3, 18.161], [5.494, 6.976, 11.942], [4.696, 1.923, 18.536], [6.87, 4.267, 14.622], [6.195, 5.666, 13.243], [3.258, 2.12, 20.132], [4.969, 5.951, 18.358], [1.228, 7.411, 15.665], [9.142, 7.978, 17.618], [2.862, 4.13, 16.787], [6.498, 7.375, 18.693], [3.892, 0.26, 18.189]]}, "structure_after_r2SCAN": {"cell_angstrom": [10.5, 10.5, 31.0], "elements": "O Si Si Si O O O Si O O O O O O O Si O O Si Si O O Si O O Si O O Si O Si O Si O Si O O O Si O O O O O Si Si O O O Si O O O O Si O O Si O O O O O Si O Si O Si Si Si O O O O Hf O O O Hf Hf O Hf O Hf Hf O O Hf O O O O Hf O O O O Hf Hf O O O Hf O O Hf O O O O Hf O Hf Hf O O Hf Hf Hf O O O O O O O O O Hf O O Hf Hf Hf Hf O O O O Hf O O O O O O O Nb O O O O O O O O O O O O O Nb O Nb O Nb Nb Nb O O Nb O O O Nb O Nb O Nb O Nb O O Nb O O", "tags": "000101011001010100111011011100010111100000010000100101010111101011000101121212111112222212121112122222221121222112121211212212111121221211222111111111111111111111111111111111111111111111", "positions_angstrom": [[7.743, 0.365, 5.36], [9.655, 6.299, 7.978], [7.18, 1.645, 6.235], [9.897, 5.843, 10.709], [1.966, 5.513, 5.562], [2.814, 3.868, 9.57], [10.245, 7.582, 7.193], [2.25, 9.269, 10.14], [1.938, 0.308, 10.64], [6.762, 8.245, 5.165], [7.498, 1.3, 7.813], [8.135, 2.069, 10.427], [8.402, 5.485, 7.328], [0.744, 1.459, 16.338], [0.429, 5.288, 7.9], [8.422, 9.828, 13.57], [3.124, 0.401, 6.586], [3.268, 7.054, 7.324], [5.989, 8.331, 14.768], [2.274, 4.71, 10.843], [3.168, 1.889, 17.0], [9.973, 4.476, 5.608], [3.154, 4.472, 13.582], [0.811, 4.552, 16.645], [5.882, 6.712, 7.153], [0.292, 8.162, 12.18], [8.989, 4.517, 10.612], [7.263, 10.117, 9.917], [1.796, 0.036, 7.456], [5.55, 1.588, 6.035], [4.544, 6.226, 7.911], [0.957, 8.443, 10.725], [3.195, 3.532, 8.003], [9.355, 6.752, 9.487], [0.66, 1.059, 9.935], [8.8, -0.038, 15.012], [6.226, 6.691, 14.753], [1.057, 1.199, 8.35], [6.973, 10.341, 8.362], [4.412, 6.795, 5.026], [4.245, 4.676, 7.528], [9.366, 8.758, 5.174], [4.045, 2.17, 8.111], [2.226, 3.999, 12.325], [7.913, 9.271, 5.754], [8.308, 4.665, 5.931], [7.144, 5.593, 5.127], [2.264, 9.379, 8.502], [0.267, 2.511, 10.531], [2.872, 6.86, 5.746], [5.365, 10.351, 8.004], [4.873, 6.589, 9.43], [7.734, 9.245, 7.403], [3.616, 8.574, 10.695], [6.051, 6.814, 5.541], [9.83, 0.134, 10.233], [7.751, 3.126, 5.905], [8.326, 0.496, 10.765], [7.041, 8.996, 13.746], [2.535, 9.384, 15.859], [9.727, 9.083, 12.949], [1.903, 3.441, 6.991], [10.008, 6.748, 12.051], [0.908, 4.65, 6.468], [1.622, 8.279, 13.152], [4.287, 7.077, 10.849], [0.64, 10.018, 6.485], [0.274, 8.526, 5.994], [4.538, 0.976, 7.153], [9.291, 3.014, 11.042], [1.712, 7.989, 5.356], [4.441, 8.516, 14.331], [3.087, 6.065, 14.013], [1.716, 5.468, 24.32], [9.394, 1.928, 22.002], [9.69, 1.973, 24.114], [5.954, 9.242, 20.563], [1.717, 8.969, 24.323], [4.269, 1.907, 22.072], [4.046, 5.487, 22.034], [8.387, 0.144, 21.812], [9.453, 5.475, 21.99], [6.094, 5.267, 17.108], [3.183, 8.968, 25.721], [5.847, 0.225, 24.619], [6.962, 1.976, 24.321], [4.435, 5.474, 24.136], [5.847, 7.223, 24.619], [3.035, 9.165, 20.418], [4.478, 0.222, 26.093], [8.299, 7.288, 22.215], [7.293, 3.725, 26.137], [9.563, 8.878, 22.033], [5.595, 3.752, 22.517], [0.376, 3.825, 22.44], [6.96, 8.974, 24.324], [8.739, 0.086, 18.297], [3.183, 1.967, 25.721], [8.44, 1.973, 25.701], [9.732, 7.223, 26.068], [7.292, 0.226, 26.136], [9.688, 5.472, 24.114], [3.182, 5.468, 25.718], [4.434, 8.973, 24.138], [0.284, 7.081, 22.389], [1.627, 0.224, 20.86], [2.035, 7.217, 26.137], [8.323, 3.701, 22.356], [2.035, 3.718, 26.136], [4.478, 7.219, 26.094], [0.603, 0.218, 24.602], [5.601, 7.172, 22.295], [4.42, 9.119, 21.984], [0.603, 3.718, 24.599], [3.41, 5.509, 16.993], [2.034, 0.218, 26.142], [6.862, 3.718, 20.96], [8.44, 5.472, 25.701], [7.288, 6.924, 16.923], [3.088, 3.641, 22.179], [9.733, 3.72, 26.07], [0.472, 8.967, 20.566], [9.73, 0.223, 26.069], [4.478, 3.722, 26.095], [0.335, 0.165, 22.501], [4.436, 1.975, 24.138], [8.478, 8.799, 20.116], [9.931, 4.912, 14.387], [7.378, 0.204, 19.933], [2.4, 5.504, 20.621], [1.718, 1.967, 24.323], [6.926, 7.372, 20.705], [0.602, 7.219, 24.599], [8.439, 8.972, 25.701], [1.61, 3.593, 20.773], [6.962, 5.473, 24.322], [4.678, 4.236, 13.056], [7.821, 5.467, 20.56], [7.293, 7.222, 26.136], [5.847, 3.724, 24.62], [9.688, 8.973, 24.114], [0.398, 1.909, 20.67], [5.56, 0.317, 22.546], [8.825, 2.42, 15.478], [7.703, 5.092, 12.619], [9.428, 2.528, 17.955], [9.225, 2.802, 12.644], [10.156, 6.107, 15.79], [8.027, 2.136, 20.377], [2.82, 3.669, 14.954], [6.331, 8.576, 16.322], [4.271, 3.616, 18.282], [0.074, 9.642, 16.863], [5.443, 2.17, 20.427], [-0.224, 4.69, 20.106], [8.754, 7.162, 15.391], [6.097, 0.958, 18.394], [3.067, 0.253, 22.304], [1.574, 3.544, 18.633], [0.882, 7.412, 18.73], [3.15, 7.341, 22.018], [9.479, 0.875, 16.596], [5.205, 5.123, 20.322], [2.65, 7.843, 14.612], [0.853, 5.277, 10.452], [8.497, 3.662, 14.163], [2.035, 0.153, 17.129], [10.07, 8.886, 18.639], [3.109, 6.047, 11.166], [8.061, 0.328, 12.341], [2.242, 7.426, 20.133], [1.134, -0.007, 18.808], [3.659, 7.094, 18.989], [9.048, 5.341, 17.274], [10.201, 4.1, 18.273], [5.41, 6.852, 11.998], [4.424, 1.627, 18.691], [6.788, 4.092, 14.661], [6.101, 5.49, 13.257], [2.975, 1.823, 20.257], [4.843, 5.592, 18.409], [1.227, 7.113, 15.673], [8.87, 7.78, 17.869], [2.643, 3.829, 16.866], [6.31, 7.018, 18.765], [3.62, -0.034, 18.266]]}, "run_times": ["melt and quench of 2 cells with the learned potential PET-MAD, 64 runs (186 atoms): 3,165 to 6,610 s each on 4 vCPUs (AMD EPYC, Intel Xeon).", "r²SCAN relaxation, 128 runs (186 atoms): 113 to 1,153 s each on 16 vCPUs (AMD EPYC, Intel Xeon).", "HSE06 single point, 4 runs (186 atoms): 591 to 1,228 s each on 16 vCPUs (AMD EPYC, Intel Xeon)."]}